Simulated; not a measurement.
{"film": "amorphous In–Ga–Zn oxide (In:Ga:Zn = 3:1:2)", "defect": "one H in an oxygen vacancy", "method": "Plane-wave PAW DFT in VASP 6.6.1, with the potentials In_d, Ga_d_GW, Zn, O and H, at 450 eV, in a periodic amorphous cell of about 72 metal atoms, made self-consistent at the one k-point (¼, ¼, ¼). Each run begins with a rough one in PBEsol, which in a charged cell gives a BRMIX warning, as it starts from neutral atoms. Every run is a single point at a structure that r²SCAN relaxed in our DFT code, in a cell that a learned potential had quenched. A defect's structure is a minimum from a search about one site. It needn't be the lowest there, nor its charge the stable one. The cell has one defect for about 100 O, and a uniform background cancels any charge. Its O are matched to the perfect film's by the least movement, which also names any vacant site, and a distance from the defect is from the nearest of that site and its H. r²SCAN and LAK are meta-GGAs, and HSE06 is a screened hybrid. A shift is a core electron's binding energy, as XPS sees it, less its element's mean in the perfect cell. An initial-state shift has no hole, and is that of the depth of r²SCAN's 1s level, for the metals too. A shift with the hole comes from the cost in total energy of taking an electron from one atom's O 1s, In 3d, Ga 2p or Zn 2p shell and out of the cell, while the valence electrons relax, without spin, and the atoms and the other core electrons are held. That cost less the 1s level's depth is set against its mean over eight O, or two atoms of that metal, drawn at random from the perfect cell, and the difference is added to the initial-state shift. A defect's cell is aligned with the perfect one on the levels of the half of the atoms that lie furthest from the defect. The atoms described are any hydroxyl's O, the nearest metal to any H on metal and, where electrons are trapped, the nearby metal or pair of metals whose spheres gain most s electrons in r²SCAN. Beside an H, those must also match the metals that hold the electrons in our DFT code. If that leaves no O or no metal, the most changed one is added, which is that within 4 Å whose 1s level the defect moves most, up or down. In, Ga and Zn count as bonded to O within 2.65, 2.35 and 2.5 Å, and to H within 2.45, 2.2 and 2.25, and H to O within 1.3.", "film's_making": "The film is modelled by 7 cubic, periodic and stoichiometric cells of 168 atoms, with no surface and no hydrogen of their own. A learned potential cooled each from a melt, at 10 K/ps from 1,900 to 700 K, at no pressure. 1 more of this film's cells was dropped for beginning to crystallise. r²SCAN relaxed the cells to zero pressure, though a cube keeps a shear stress of about 1 GPa, and aged them: it put a vacancy (neutral, and +2) or a proton at each O, or a hydride beside each metal atom, relaxed, undid that and relaxed again, and kept any form that was over 0.04 eV lower with no O–O or metal–metal bond. A wider search can still find lower ones. A sputtered or ALD film isn't made so, and its structure may differ.", "known_errors": "An initial-state shift can have the wrong sign beside a defect: in our first 450 or so defects, r²SCAN's hole added 0.4 to 1.0 eV at a hydroxyl, and took 0.3 to 1.0 eV from a metal with trapped electrons, 0.2 ± 0.1 from a hydride's metal and 0.1 ± 0.2 from an O beside a vacancy. Beside a charged defect that was alone, with no free carriers, the shifts would be roughly 0.2 eV higher for each positive charge and lower for each negative one, which can be 100% of them, and that isn't added. The few drawn atoms leave the zero of the shifts with a hole unsure by about 0.04 eV, or 8% of a shift of 0.5 eV. In five defects' cells, a cutoff of 600 eV or four k-points moved r²SCAN's shifts by at most 0.01 eV, or 2% of their mean size. Between gases, such shifts were within about 5% of those of PySCF with all electrons, though each metal had only two or three gases. No larger cell was tried, and no second code has repeated a film.", "lab_check": "Against hydroxyls' measured O 1s shifts in eight crystalline hydroxides and oxyhydroxides, r²SCAN's were 14% (0.16 eV) off on average, mostly too small, which passes our bar of 25%. LAK's and HSE06's were 12% off. In amorphous InGaZnO₄, ZnGa₂O₄ and ZnAl₂O₄, seven separations of O 1s from a metal's line, less the same in that metal's own oxide, were 92% (0.23 eV) off in r²SCAN, which misses that bar, though the sources themselves scatter by 0.1 to 0.3 eV. The shifts of metal–metal bonds in GaSe and InSe had the right sign and were 33% too small, but are too few for a test. No shift at a vacancy or a hydride was checked.", "series": "XPS shifts: single H atoms in oxygen vacancies in amorphous In–Ga–Zn oxide (In:Ga:Zn = 3:1:2)", "cell": {"name": "cell 7, site 103", "atoms_with_no_defect": "In36 Ga12 Zn24 O96", "side_Å": 12.89, "film's_density_g/cm³": 6.19}, "charge": "+1", "hydrogen_is": "H on metal", "metals_about_the_vacant_site_in_the_perfect_film": "In4", "atoms_within_4_Å_of_the_defect_or_described_below,_by_their_numbers_in_this_cell,_xyz_in_Å": "the vacant site: -0.10 -0.25 -0.01; H 167: 0.00 0.00 0.00; In 27: -0.58 1.00 -1.57; In 24: 1.25 0.46 1.67; In 29: 1.50 -1.74 -0.79; In 10: -2.10 -1.78 -0.34; O 87: 0.66 -0.71 -2.41; O 96: 1.56 -1.75 1.33; O 143: -1.89 1.99 -0.22; O 73: 2.43 1.31 0.11; O 139: -0.60 -0.01 2.74; O 80: -0.43 -2.97 -0.76; O 115: -2.04 -0.70 -2.19; O 78: -1.65 -2.44 1.67; O 112: 0.47 2.47 2.08; O 81: 0.38 3.06 -1.28; Ga 46: -1.14 2.92 1.18; O 99: -3.40 -0.35 0.63; Zn 60: -0.31 -1.93 3.21; Zn 50: 2.25 2.57 -1.41; O 133: 3.61 -1.02 -0.65; Ga 45: -3.61 1.39 -0.06; In 17: -0.79 -1.94 -3.48; O 164: -0.41 1.70 -3.53", "atoms": [{"line": "O 1s of atom 87", "is": "the most changed O within 4 Å", "neighbours_(and_how_many_O_each_metal_has)": "Zn at 1.97 Å (5 O), In at 2.10 Å (5 O), In at 2.18 Å (5 O), In at 2.27 Å (5 O)", "from_the_defect_Å": 2.55, "in_the_perfect_film": "Zn at 1.93 Å (5 O), In at 2.12 Å (5 O), In at 2.14 Å (6 O), In at 2.36 Å (6 O)", "moved_from_there_Å": 0.15, "initial-state_shift_in_r²SCAN_eV": 0.25, "of_which_the_change_from_the_perfect_film_eV": 0.49, "shift_with_the_hole_eV": {"r²SCAN": 0.14, "LAK": 0.14, "HSE06": 0.15}}, {"line": "In 3d of atom 27", "is": "the nearest metal to an H on metal", "neighbours": "O at 2.08, 2.13, 2.27, 2.29 and 2.32 Å; H at 1.95 Å; nearest metal Zn at 3.18 Å", "from_the_defect_Å": 1.95, "in_the_perfect_film": "O at 2.08, 2.10, 2.16, 2.31, 2.33 and 2.36 Å; nearest metal Zn at 3.19 Å", "moved_from_there_Å": 0.05, "initial-state_shift_in_r²SCAN_eV": 0.45, "of_which_the_change_from_the_perfect_film_eV": 0.35, "shift_with_the_hole_eV": {"r²SCAN": 0.27, "LAK": 0.29, "HSE06": 0.26}}], "other_atoms_within_4_Å": {"columns": "the atom (and its neighbours), its distance from the defect in Å, its initial-state shift in r²SCAN, and the change in that from the perfect film, in eV", "rows": ["In 24 (5 O and 1 H, was 6 O) 2.14 0.37 0.31", "In 29 (5 O and 1 H, was 6 O) 2.31 0.41 0.43", "In 10 (5 O, was 6 O) 2.54 0.38 0.37", "O 96 (In2Ga) 2.61 0.48 0.43", "O 143 (InGa2) 2.75 0.26 0.14", "O 73 (InGaZn) 2.77 -0.14 0.15", "O 139 (In3Zn) 2.81 0.08 0.18", "O 80 (In4) 2.83 0.13 0.30", "O 115 (In3Zn) 2.95 0.39 0.30", "O 78 (In3Zn) 3.17 -0.05 0.09", "O 112 (In2GaZn) 3.26 0.32 0.05", "O 81 (In3Zn) 3.34 -0.36 0.03", "Ga 46 (4 O) 3.35 0.07 0.05", "O 99 (In2GaZn) 3.37 0.80 0.13", "Zn 60 (5 O) 3.64 -0.14 0.02", "Zn 50 (4 O) 3.69 -0.35 0.02", "O 133 (In2Ga2) 3.81 0.58 0.09", "Ga 45 (4 O) 3.87 -0.13 0.07", "In 17 (5 O) 3.91 0.19 0.20", "O 164 (In3Zn) 3.93 -0.18 -0.03"]}, "initial-state_shifts_in_r²SCAN_of_the_cell's_95_O": {"mean_change_from_the_perfect_film_of_the_13_within_4_Å_eV": 0.18, "greatest_eV": {"here": 0.94, "at_the_same_sites_in_the_perfect_film": 0.93}, "number_over_+0.8_eV": {"here": 2, "at_the_same_sites_in_the_perfect_film": 1}}, "rough_addition_to_the_shifts_beside_the_defect_if_it_were_alone,_with_no_background_or_free_carriers,_as_a_point_charge_in_the_film's_calculated_static_permittivity_eV": 0.19, "mean_seconds_for_one_hole_on_16_vCPUs,_with_the_last_two_starting_from_r²SCAN's_orbitals": {"the start in PBEsol": 217, "r²SCAN": 418, "LAK": 456, "HSE06": 2709}, "run_times": ["r²SCAN ground state, with core levels and field gradients, in VASP, 2 runs (168 atoms): 721 to 839 s each on 16 vCPUs (AMD EPYC).", "single points with a core hole in r²SCAN, then LAK, then HSE06, in VASP, 2 runs (168 atoms): 3,685 to 3,917 s each on 16 vCPUs (AMD EPYC, Intel Xeon).", "LAK ground state, with core levels and field gradients, in VASP (168 atoms): 1,009 s on 16 vCPUs (AMD EPYC).", "HSE06 ground state, with core levels and field gradients, in VASP (168 atoms): 4,173 s on 16 vCPUs (Intel Xeon)."]}